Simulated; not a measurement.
{"series": "Responses to fields and strains: GaN with 12 Be on cation sites and 12 X on cation sites, in a cell of 48 formula units, stress-free", "what_changes": "the element X", "about": "These values are gathered from the members' own records, and the series may have further members that aren't given here. A pair of members is compared in the methods that have both. The methods disagree on it if two put it in opposite orders, each by more than any stated margin, and it's otherwise too close to tell if one is within that margin. Signs are counted likewise. A percentage is null where the mean size is within the margin. Agreement between methods doesn't show that they're right.", "quantities": [{"quantity": "the wurtzite phase's static permittivity along c", "methods_and_checks": ["DFT, for one domain at 0 K, from structures that the learned potential PET-MAD proposed. Each functional has its own relaxations. Against measurements, the static permittivity of stress-free cells in r²SCAN+rVV10 had errors of +0 to +1% (2 values) in GaN."], "members": [{"member": "Zr", "r²SCAN+rVV10": 19.2, "r²SCAN": 19.51, "PBEsol": 20.64, "LDA": 19.81, "HSE06": 19.21}, {"member": "Hf", "r²SCAN+rVV10": 18.32, "r²SCAN": 18.56, "PBEsol": 19.79, "LDA": 19.17, "HSE06": 18.13}, {"member": "Si", "r²SCAN+rVV10": 10.71, "r²SCAN": 10.81, "PBEsol": 11.24, "LDA": 10.84, "HSE06": 10.58}, {"member": "Ge", "r²SCAN+rVV10": 11.0, "r²SCAN": 11.09, "PBEsol": 11.63, "LDA": 11.18, "HSE06": 10.76}, {"member": "Sn", "r²SCAN+rVV10": 12.79, "r²SCAN": 12.89, "PBEsol": 13.62, "LDA": 13.09, "HSE06": 12.32}], "agreement": {"margin": 0.05, "all methods": {"on_each_member's_sign": {"agree": 5, "disagree": 0}, "on_each_pair's_order": {"agree": 10, "disagree": 0}}, "r²SCAN against r²SCAN+rVV10": {"on_each_member's_sign": {"agree": 5, "disagree": 0}, "on_each_pair's_order": {"agree": 10, "disagree": 0}, "mean_difference": 0.168, "mean_absolute_difference_as_percent_of_the_mean_size": 1.2, "mean_absolute_difference_in_changes_between_members_as_percent_of_their_mean_size": 2.4}, "PBEsol against r²SCAN+rVV10": {"on_each_member's_sign": {"agree": 5, "disagree": 0}, "on_each_pair's_order": {"agree": 10, "disagree": 0}, "mean_difference": 0.98, "mean_absolute_difference_as_percent_of_the_mean_size": 6.8, "mean_absolute_difference_in_changes_between_members_as_percent_of_their_mean_size": 11.1}, "LDA against r²SCAN+rVV10": {"on_each_member's_sign": {"agree": 5, "disagree": 0}, "on_each_pair's_order": {"agree": 10, "disagree": 0}, "mean_difference": 0.414, "mean_absolute_difference_as_percent_of_the_mean_size": 2.9, "mean_absolute_difference_in_changes_between_members_as_percent_of_their_mean_size": 7.7}, "HSE06 against r²SCAN+rVV10": {"on_each_member's_sign": {"agree": 5, "disagree": 0}, "on_each_pair's_order": {"agree": 10, "disagree": 0}, "mean_difference": -0.204, "mean_absolute_difference_as_percent_of_the_mean_size": 1.4, "mean_absolute_difference_in_changes_between_members_as_percent_of_their_mean_size": 4.4}}}, {"quantity": "the wurtzite phase's e33, in C/m²", "methods_and_checks": ["DFT, for one domain at 0 K, from structures that the learned potential PET-MAD proposed. Each functional has its own relaxations. This quantity wasn't checked against measurements in GaN."], "members": [{"member": "Zr", "r²SCAN+rVV10": 1.7, "r²SCAN": 1.75, "PBEsol": 1.69, "LDA": 1.68, "HSE06": 1.84}, {"member": "Hf", "r²SCAN+rVV10": 1.78, "r²SCAN": 1.84, "PBEsol": 1.71, "LDA": 1.69, "HSE06": 1.88}, {"member": "Si", "r²SCAN+rVV10": 0.54, "r²SCAN": 0.46, "PBEsol": 0.6, "LDA": 0.68, "HSE06": 0.53}, {"member": "Ge", "r²SCAN+rVV10": 0.53, "r²SCAN": 0.45, "PBEsol": 0.55, "LDA": 0.62, "HSE06": 0.52}, {"member": "Sn", "r²SCAN+rVV10": 1.11, "r²SCAN": 1.03, "PBEsol": 1.06, "LDA": 1.15, "HSE06": 1.07}], "agreement": {"margin": 0.015, "all methods": {"on_each_member's_sign": {"agree": 5, "disagree": 0}, "on_each_pair's_order": {"agree": 8, "disagree": 0, "too_close_to_tell": 2}}, "r²SCAN against r²SCAN+rVV10": {"on_each_member's_sign": {"agree": 5, "disagree": 0}, "on_each_pair's_order": {"agree": 9, "disagree": 0, "too_close_to_tell": 1}, "mean_difference": -0.026, "mean_absolute_difference_as_percent_of_the_mean_size": 6.2, "mean_absolute_difference_in_changes_between_members_as_percent_of_their_mean_size": 11.2}, "PBEsol against r²SCAN+rVV10": {"on_each_member's_sign": {"agree": 5, "disagree": 0}, "on_each_pair's_order": {"agree": 9, "disagree": 0, "too_close_to_tell": 1}, "mean_difference": -0.01, "mean_absolute_difference_as_percent_of_the_mean_size": 3.7, "mean_absolute_difference_in_changes_between_members_as_percent_of_their_mean_size": 9.0}, "LDA against r²SCAN+rVV10": {"on_each_member's_sign": {"agree": 5, "disagree": 0}, "on_each_pair's_order": {"agree": 8, "disagree": 0, "too_close_to_tell": 2}, "mean_difference": 0.032, "mean_absolute_difference_as_percent_of_the_mean_size": 6.7, "mean_absolute_difference_in_changes_between_members_as_percent_of_their_mean_size": 15.6}, "HSE06 against r²SCAN+rVV10": {"on_each_member's_sign": {"agree": 5, "disagree": 0}, "on_each_pair's_order": {"agree": 9, "disagree": 0, "too_close_to_tell": 1}, "mean_difference": 0.036, "mean_absolute_difference_as_percent_of_the_mean_size": 5.3, "mean_absolute_difference_in_changes_between_members_as_percent_of_their_mean_size": 12.8}}}, {"quantity": "the wurtzite phase's d33 with its plane clamped, in pm/V", "methods_and_checks": ["DFT, for one domain at 0 K, from structures that the learned potential PET-MAD proposed. Each functional has its own relaxations. This quantity wasn't checked against measurements in GaN."], "members": [{"member": "Zr", "r²SCAN+rVV10": 6.51, "r²SCAN": 6.84, "PBEsol": 6.87, "LDA": 6.38, "HSE06": 7.31}, {"member": "Hf", "r²SCAN+rVV10": 6.89, "r²SCAN": 7.27, "PBEsol": 7.08, "LDA": 6.55, "HSE06": 7.49}, {"member": "Si", "r²SCAN+rVV10": 1.26, "r²SCAN": 1.09, "PBEsol": 1.48, "LDA": 1.56, "HSE06": 1.25}, {"member": "Ge", "r²SCAN+rVV10": 1.27, "r²SCAN": 1.11, "PBEsol": 1.4, "LDA": 1.49, "HSE06": 1.27}, {"member": "Sn", "r²SCAN+rVV10": 3.33, "r²SCAN": 3.13, "PBEsol": 3.3, "LDA": 3.36, "HSE06": 3.19}], "agreement": {"margin": 0.05, "all methods": {"on_each_member's_sign": {"agree": 5, "disagree": 0}, "on_each_pair's_order": {"agree": 9, "disagree": 0, "too_close_to_tell": 1}}, "r²SCAN against r²SCAN+rVV10": {"on_each_member's_sign": {"agree": 5, "disagree": 0}, "on_each_pair's_order": {"agree": 9, "disagree": 0, "too_close_to_tell": 1}, "mean_difference": 0.036, "mean_absolute_difference_as_percent_of_the_mean_size": 6.4, "mean_absolute_difference_in_changes_between_members_as_percent_of_their_mean_size": 10.1}, "PBEsol against r²SCAN+rVV10": {"on_each_member's_sign": {"agree": 5, "disagree": 0}, "on_each_pair's_order": {"agree": 9, "disagree": 0, "too_close_to_tell": 1}, "mean_difference": 0.174, "mean_absolute_difference_as_percent_of_the_mean_size": 4.8, "mean_absolute_difference_in_changes_between_members_as_percent_of_their_mean_size": 5.3}, "LDA against r²SCAN+rVV10": {"on_each_member's_sign": {"agree": 5, "disagree": 0}, "on_each_pair's_order": {"agree": 9, "disagree": 0, "too_close_to_tell": 1}, "mean_difference": 0.016, "mean_absolute_difference_as_percent_of_the_mean_size": 5.3, "mean_absolute_difference_in_changes_between_members_as_percent_of_their_mean_size": 9.9}, "HSE06 against r²SCAN+rVV10": {"on_each_member's_sign": {"agree": 5, "disagree": 0}, "on_each_pair's_order": {"agree": 9, "disagree": 0, "too_close_to_tell": 1}, "mean_difference": 0.25, "mean_absolute_difference_as_percent_of_the_mean_size": 8.0, "mean_absolute_difference_in_changes_between_members_as_percent_of_their_mean_size": 15.1}}}, {"quantity": "the wurtzite phase's thickness coupling kt², in %", "methods_and_checks": ["DFT, for one domain at 0 K, from structures that the learned potential PET-MAD proposed. Each functional has its own relaxations. This quantity wasn't checked against measurements in GaN."], "members": [{"member": "Zr", "r²SCAN+rVV10": 6.1, "r²SCAN": 6.5, "PBEsol": 6.0, "LDA": 5.8, "HSE06": 7.3}, {"member": "Hf", "r²SCAN+rVV10": 7.0, "r²SCAN": 7.5, "PBEsol": 6.5, "LDA": 6.1, "HSE06": 8.1}, {"member": "Si", "r²SCAN+rVV10": 0.7, "r²SCAN": 0.5, "PBEsol": 0.9, "LDA": 1.1, "HSE06": 0.7}, {"member": "Ge", "r²SCAN+rVV10": 0.7, "r²SCAN": 0.5, "PBEsol": 0.7, "LDA": 0.9, "HSE06": 0.7}, {"member": "Sn", "r²SCAN+rVV10": 3.2, "r²SCAN": 2.8, "PBEsol": 2.8, "LDA": 3.2, "HSE06": 3.0}], "agreement": {"margin": 0.15, "all methods": {"on_each_member's_sign": {"agree": 5, "disagree": 0}, "on_each_pair's_order": {"agree": 9, "disagree": 0, "too_close_to_tell": 1}}, "r²SCAN against r²SCAN+rVV10": {"on_each_member's_sign": {"agree": 5, "disagree": 0}, "on_each_pair's_order": {"agree": 9, "disagree": 0, "too_close_to_tell": 1}, "mean_difference": 0.02, "mean_absolute_difference_as_percent_of_the_mean_size": 9.6, "mean_absolute_difference_in_changes_between_members_as_percent_of_their_mean_size": 13.3}, "PBEsol against r²SCAN+rVV10": {"on_each_member's_sign": {"agree": 5, "disagree": 0}, "on_each_pair's_order": {"agree": 9, "disagree": 0, "too_close_to_tell": 1}, "mean_difference": -0.16, "mean_absolute_difference_as_percent_of_the_mean_size": 6.8, "mean_absolute_difference_in_changes_between_members_as_percent_of_their_mean_size": 10.0}, "LDA against r²SCAN+rVV10": {"on_each_member's_sign": {"agree": 5, "disagree": 0}, "on_each_pair's_order": {"agree": 9, "disagree": 0, "too_close_to_tell": 1}, "mean_difference": -0.12, "mean_absolute_difference_as_percent_of_the_mean_size": 10.2, "mean_absolute_difference_in_changes_between_members_as_percent_of_their_mean_size": 17.2}, "HSE06 against r²SCAN+rVV10": {"on_each_member's_sign": {"agree": 5, "disagree": 0}, "on_each_pair's_order": {"agree": 9, "disagree": 0, "too_close_to_tell": 1}, "mean_difference": 0.42, "mean_absolute_difference_as_percent_of_the_mean_size": 14.1, "mean_absolute_difference_in_changes_between_members_as_percent_of_their_mean_size": 21.7}}}, {"quantity": "the wurtzite phase's C33, in GPa", "methods_and_checks": ["DFT, for one domain at 0 K, from structures that the learned potential PET-MAD proposed. Each functional has its own relaxations. Against measurements, the stiffness of stress-free cells in r²SCAN+rVV10 had errors of −2 to +5% (5 values) in GaN."], "members": [{"member": "Zr", "r²SCAN+rVV10": 261.0, "r²SCAN": 255.0, "PBEsol": 246.0, "LDA": 263.0, "HSE06": 252.0}, {"member": "Hf", "r²SCAN+rVV10": 258.0, "r²SCAN": 253.0, "PBEsol": 242.0, "LDA": 258.0, "HSE06": 251.0}, {"member": "Si", "r²SCAN+rVV10": 428.0, "r²SCAN": 421.0, "PBEsol": 407.0, "LDA": 434.0, "HSE06": 422.0}, {"member": "Ge", "r²SCAN+rVV10": 412.0, "r²SCAN": 406.0, "PBEsol": 391.0, "LDA": 417.0, "HSE06": 409.0}, {"member": "Sn", "r²SCAN+rVV10": 334.0, "r²SCAN": 329.0, "PBEsol": 322.0, "LDA": 342.0, "HSE06": 334.0}], "agreement": {"margin": 1.5, "all methods": {"on_each_member's_sign": {"agree": 5, "disagree": 0}, "on_each_pair's_order": {"agree": 9, "disagree": 0, "too_close_to_tell": 1}}, "r²SCAN against r²SCAN+rVV10": {"on_each_member's_sign": {"agree": 5, "disagree": 0}, "on_each_pair's_order": {"agree": 10, "disagree": 0}, "mean_difference": -5.8, "mean_absolute_difference_as_percent_of_the_mean_size": 1.7, "mean_absolute_difference_in_changes_between_members_as_percent_of_their_mean_size": 1.0}, "PBEsol against r²SCAN+rVV10": {"on_each_member's_sign": {"agree": 5, "disagree": 0}, "on_each_pair's_order": {"agree": 10, "disagree": 0}, "mean_difference": -17.0, "mean_absolute_difference_as_percent_of_the_mean_size": 5.0, "mean_absolute_difference_in_changes_between_members_as_percent_of_their_mean_size": 4.9}, "LDA against r²SCAN+rVV10": {"on_each_member's_sign": {"agree": 5, "disagree": 0}, "on_each_pair's_order": {"agree": 10, "disagree": 0}, "mean_difference": 4.2, "mean_absolute_difference_as_percent_of_the_mean_size": 1.2, "mean_absolute_difference_in_changes_between_members_as_percent_of_their_mean_size": 4.1}, "HSE06 against r²SCAN+rVV10": {"on_each_member's_sign": {"agree": 5, "disagree": 0}, "on_each_pair's_order": {"agree": 9, "disagree": 0, "too_close_to_tell": 1}, "mean_difference": -5.0, "mean_absolute_difference_as_percent_of_the_mean_size": 1.5, "mean_absolute_difference_in_changes_between_members_as_percent_of_their_mean_size": 4.5}}}]}